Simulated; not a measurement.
{"formula": "Ta4Sb", "space_group": "I4/m", "property": "optical response and colour of a metal", "method": {"name": "r²SCAN", "program": "dft", "known_error": "In our tests on 21 metals, its reflectance near 633 nm missed the measured one by 4 percentage points in the median, but by 19 to 28 in copper, TiN and AuAl₂, and in an earlier test by 38 in VN."}, "notes": ["The spectrum is that of independent particles, without local fields or spin–orbit coupling. The free electrons' damping isn't calculated, but taken as 0.1 eV. The transitions between bands are smeared by 0.1 eV, and their lifetimes, which would smooth peaks and dips, are left out.", "A reflectance is a flat surface's at normal incidence, and the colour is that of its mirror reflection in daylight. They and ε are means over polarisations. The film is free-standing and has that mean ε, and the sunlight is AM1.5G. The sphere is far smaller than the wavelength, and a value for a range is a mean over photon energy. The dip is the lowest clear local minimum from 390 to 750 nm, and its place is only rough.", "The lowest plasmon is taken as the first energy at which ε₁ rises through zero with an ε₂ under 2, or under 5 if that zero is sharp. The strongest peak of energy loss can lie far higher. Over 8 eV ε₁ often grazes zero, so the plasmon can be many eV wide, and another zero could have counted. Its energy hasn't been tested against measurement."], "structure": {"cell": {"a": 7.298, "c": 3.488}, "sites": [["Ta", "8h", 0.1915, 0.3968, 0], ["Sb", "2a", 0, 0, 0]], "relaxed_in": "r²SCAN", "starting_structure": "a calculated one from the Alexandria database"}, "values": {"unscreened_plasma_energy_of_free_electrons_eV": 3.11, "least_unscreened_plasma_energy_over_polarisations_eV": 2.36, "polarisation_of_plasmon_and_onset": "along c", "lowest_plasmon_eV": 20.91, "interband_onset_eV": null, "reflectance_percent": {"450 nm": 57, "550 nm": 53, "633 nm": 51, "650 nm": 51}, "permittivity_at_633_nm": {"ε1": 9.0, "ε2": 22}, "dip_in_reflectance": {"wavelength_nm": 640, "reflectance_percent": 51}, "interband_ε2": {"0.5 eV": 88, "0.75 eV": 50, "1 eV": 39, "1.25 eV": 33, "1.5 eV": 29, "2 eV": 22, "3 eV": 20, "5 eV": 16}, "colour_CIELAB": {"L*": 78, "a*": -1, "b*": -4, "C*": 4}, "sunlight_absorbed_by_an_opaque_piece_percent": 42, "daylight_through_a_10_nm_film_percent": 17, "width_of_hyperbolic_range_eV": 0.0, "absorption_of_a_small_sphere_in_water_um2_per_um3": {"400 to 700 nm": 9.7, "700 to 1350 nm": 4.3}, "mean_interband_ε2_from_800_to_2500_nm": 44}, "ground_state": {"method": "r²SCAN", "program": "dft", "energy_above_hull_meV_per_atom": 108, "magnetic_order": "none"}, "notes_on_the_results": {"notes": ["The free electrons' plasma energy is 3.11 eV (2.4 across c and 4.2 along c). The plasmon is given for light polarised along c, where the crystal conducts best. That polarisation's ε₁ first rises through zero at 1.12 eV, but with an ε₂ of 34 that is too damped to count as a plasmon. The lowest zero that is sharp, or has little loss, is the plasmon at 20.91 eV.", "Up to 8 eV, the mean ε₂ of the transitions between bands has a local peak of 28 at 2.5 eV. For light polarised along c, the ε₂ of the transitions between bands is already over 1 at 0.3 eV, the lowest energy that is looked at, so no onset is given. A clear window, in which it stays under 1 just above the plasmon, is looked for only where the plasmon lies under 5 eV.", "At 633 nm, depending on the polarisation, it reflects 53% across c and 47% along c, a contrast of 6 points.", "The absorption of a small sphere of it in water has no strong, clear peak between 0.5 and 5 eV, but rises to 35 μm² per μm³ by 5 eV. The sphere's plasmon needs ε₁ near −3.5 and a small ε₂.", "From 0.3 eV, the lowest energy that is looked at, to 1.12 eV, ε₁ is negative for one polarisation and positive for another, and that is the widest of several such stretches. But to count as hyperbolic it has to be larger in size than ε₂ in both, and no such range is 0.05 eV wide. Within that stretch it comes nearest at 0.38 eV, where ε is 28 + 106i across c and −64 + 122i along c."]}, "run_times": {"this_property": ["r²SCAN single point with independent-particle optics (5 atoms, 648 k-points, 82 bands, k·p interpolation between the k-points): 81 s on 4 vCPUs (Intel Xeon)."]}}